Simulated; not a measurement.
{"formula": "CsTiF5", "space_group": "Immm", "property": "band gap", "method": {"name": "HSE06, without phonons or spin–orbit coupling, but for the values that name the coupling", "program": "dft", "known_error": "We have no test on such crystals, and in our tests on other compounds of early transition metals HSE06 was usually wider than the measured gap, mostly an edge of absorption, by 0.4 to 1.0 eV."}, "notes": ["Coordinates of k are in the reciprocal axes of the conventional cell."], "caution": "The crystal's structure or ground state is in some doubt; see the notes after the results.", "structure": {"cell": {"a": 3.948, "b": 8.164, "c": 9.528}, "sites": [["Cs", "2a", 0, 0, 0], ["Ti", "2c", 0.5, 0.5, 0], ["F", "2d", 0.5, 0, 0.5], ["F", "4h", 0, 0.2264, 0.5], ["F", "4i", 0, 0, 0.3082]], "relaxed_in": "r²SCAN", "starting_structure": "a calculated one from the Alexandria database"}, "values": {"band_gap_eV": 6.45, "gap_type": "direct", "valence_top_at": "Γ", "conduction_bottom_at": "Γ", "least_direct_gap_eV": 6.45, "band_gap_with_spin_orbit_eV": 6.45}, "ground_state": {"method": "r²SCAN", "program": "dft", "energy_above_hull_meV_per_atom": 72, "band_gap_eV": 4.81, "magnetic_order": "none"}, "notes_on_the_results": {"notes": ["The conduction bands are as low at the zone-boundary point k = (0, 0, 1), to within 0.01 eV.", "Spin–orbit coupling doesn't change the gap in r²SCAN on this structure, and so is taken not to change HSE06's.", "The remaining notes are on the crystal's structure and ground state.", "The crystal's relaxation began in space group Imm2 with 7 atoms in the primitive cell, and ended within 0.03 Å of the higher symmetry of space group Immm.", "The crystal lies 72 meV per atom above another structure of this formula, one built by analogy with a form of RbCrF₅, in space group Pmc2_1."]}, "run_times": {"this_property": ["HSE06 single point with band energies (7 atoms, 45 k-points, bands at 6 k-points): 14 s on 16 vCPUs (Intel Xeon Platinum 8488C).", "r²SCAN+SOC single point with band energies (7 atoms, 72 k-points, with a search for the band edges over many further k-points): 8 s on 16 vCPUs (Intel Xeon).", "Together these used 5.9 vCPU-minutes.", "Of these, the runs added for a study of the band edges with spin–orbit coupling (methods run: r²SCAN+SOC) used 2.1 vCPU-minutes.", "A calculation may also rest on runs that weren't added for it."]}}